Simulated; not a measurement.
{"formula": "LaMg3Co8", "space_group": "R3m", "property": "magnetic ground state among collinear orders", "method": {"name": "r²SCAN", "program": "dft", "known_error": "On metals of V to Ni other than oxides and halides in our tests, it told rightly whether a magnet has a net moment or is an antiferromagnet in 82 of 96, made strong magnets' net moments 14% too large on average, and gave moments to 13 of 22 that have no magnetic order. Its competing phases and elements may have used any of our builds. Put on one zero, their energies agreed within 0.13 meV per atom in nine of ten, but about one magnetic run in fifty ended in another state."}, "notes": ["The moments are spins alone, and a site's is that within a sphere whose radius is about 0.4 of its atom's shortest bond.", "A label such as Mg1 counts that element's sites, in the structure's order.", "Moments that are too large can reverse the polarisation's sign, as they do in iron.", "r²SCAN puts the magnetic metals Cr, Fe and Co too low in energy beside many of their compounds, so one that has been made can seem unstable, most of all where that element is among its competing phases.", "In our tests r²SCAN made most magnetic metals' net moments too large, a few by over half. A weak moment can be several times too large, and even a large one may not be real."], "caution": "Some of these results are doubtful; see the notes after them.", "values": {"magnetic_order": "ferromagnetic", "kind_of_order_is_decided_in_this_method": true, "net_moment_μB_per_formula_unit": 11.86, "magnetisation_T": 0.8, "site_moments_μB": {"La": -0.25, "Mg1": -0.1, "Mg2": -0.11, "Mg3": -0.09, "Co1": 1.59, "Co2": 1.81, "Co3": 1.77, "Co4": 1.8}, "spin_polarisation_at_fermi_level_percent": -61, "list_of_orders": [{"order": "parallel spins", "energy_meV_per_magnetic_atom": 0}, {"order": "spins opposed in none of the Co2–Co3 pairs at 2.45 Å, none of the Co1–Co4 pairs at 2.56 Å and all of the Co1–Co3 pairs at 2.59 Å", "energy_meV_per_magnetic_atom": 16.7}, {"order": "spins opposed in none of the Co2–Co3 pairs at 2.45 Å, all of the Co1–Co4 pairs at 2.56 Å and none of the Co1–Co3 pairs at 2.59 Å", "energy_meV_per_magnetic_atom": 27}]}, "structure": {"cell": {"a": 4.917, "c": 24.688}, "sites": [["La", "3a", 0, 0, 0], ["Mg", "3a", 0, 0, 0.1298], ["Mg", "3a", 0, 0, 0.5001], ["Mg", "3a", 0, 0, 0.6168], ["Co", "3a", 0, 0, 0.3141], ["Co", "3a", 0, 0, 0.8159], ["Co", "9b", 0.1644, 0.8356, 0.4023], ["Co", "9b", 0.1717, 0.8283, 0.8932]], "relaxed_in": "r²SCAN", "starting_structure": "a calculated one from the Alexandria database"}, "ground_state": {"method": "r²SCAN", "program": "dft", "energy_above_hull_meV_per_atom": 106}, "notes_on_the_results": {"notes": ["By their coarse meshes of k-points, the list's energies can be several meV off.", "The polarisation is averaged over about 0.1 eV, and is negative since it favours the minority spin.", "The opposed moments on La are too small to count in the order's name, and over 0.5 μB they would make it ferrimagnetic.", "This is the lowest state found from 20 collinear starts. The list's distances and energies, per Co, are from rougher runs with fewer k-points, on the structure relaxed from parallel spins. With the two compared states relaxed and with the full k-points, the best other state of short period (spins opposed in all of the Co2–Co3 pairs at 2.45 Å, none of Co1–Co4 at 2.56 Å and all of Co1–Co3 at 2.59 Å) lies 31 meV per Co higher. An order that turns over less often, as with two layers up and two down, or unevenly, as with one spin in four, lies closer to parallel spins, at +12.8 meV per Co with the full k-points, but isn't counted as the best other state. At least one more order whose period is longer than the shortest in its direction lies closer too, and isn't counted either. The list leaves out further states, from +37 up."]}}